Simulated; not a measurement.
{"what": "The least recoil energy that knocks O off a surface, as in sputtering and in the ion step of plasma atomic layer etching", "surface": "bare Al(111), then modified (added O: 18 in the cell, or 21.8 per nm²)", "kick": "It's given to the O atom, along the outward normal.", "series": "Other records change the material, its ending, the modifier, its coverage, the kicked atoms or the angle.", "method": "Born–Oppenheimer molecular dynamics in plane-wave PAW DFT, with r²SCAN in VASP, a cutoff of 400 eV and no dipole correction. It has a shifted 2×2 mesh, Gaussian smearing of 0.2 eV, whose free energy it follows, and the PAW files Al and O.", "search": "The kicked atoms are given one common velocity, and the rest start still, at 0 K. Velocity Verlet moves them on VASP's forces, with no thermostat and a time step that keeps each move under about 0.1 Å. As bonds stretch, the electrons are solved again from spin-polarised starts, and a lower state is taken. A trial near the threshold then goes back to about where that state became the lower. The energy that it still gains is added to the outward motion of the kicked atoms and their ligands. A trial ends once the leading atom has turned back, or has come clear, with whatever it carries, by 2.5 Å more than the covalent radii's sum and at least 4 Å, or by 0.8 Å less once it's over the whole slab and pulled by under 0.2 eV/Å. One that does neither in 1.6 ps or 700 steps, or that nears the slab's next image, counts as not leaving. One that is clear counts as leaving if it has energy to spare. That is its kinetic energy along the normal, less the binding that remains and the numerical drift of the total energy, of which a hot molecule, or one with atoms that weren't kicked, is charged only its rise's share. The binding comes from the slab and the fragment calculated apart, each neutral and as it stands. Kicks are tried until one that takes it off and one that doesn't lie within 6%. That assumes that a stronger kick never does less, which can fail where the atom runs into others or can take them with it. Where that seemed likely, a weaker kick was tried too.", "limits": "This is one site and one direction, and counts only the first flight. What leaves is taken to be neutral, and the electrons stay in their lowest state that was found. Their total spin is free to change, which a real flight may be too quick for, and would then cost more. There are no vibrations, which would spread the threshold, and no spin–orbit coupling, which would lower it for a heavy open-shell atom. It isn't the ion energy at which sputtering begins, since an ion passes on only part of its energy, and that has to be turned outwards.", "check_against_measurements": "Three thresholds in r²SCAN were checked against electron-beam damage. A threshold's largest part is the energy to free an atom, which was checked by 24 elements' cohesive energies, without zero-point or spin–orbit terms. In r²SCAN those are a mean of 0.36 eV (6%) off, and the differences between elements 0.51 eV (25%), of which 94% have the right sign. The three thresholds meet the marks that were set beforehand, but those differences miss theirs, of 20%, so a comparison between elemental solids is rough. Its bonds to other elements weren't checked.", "slab": "Al₆₀O₁₈, over 83 Å². The slab was cut from the bulk crystal, with 5 atomic layers. The lowest 2 are held at the bulk's places. The modified layer is the lowest, in r²SCAN+rVV10 in our DFT code, of those that learned potentials proposed after 20,027 trial structures. A plasma leaves a layer that is less ordered, and often thicker. Its lattice is r²SCAN+rVV10's, from our DFT code. Its free atoms were relaxed in r²SCAN in VASP, to a largest force of 0.04 eV/Å.", "threshold_in_r²SCAN": {"eV": 11.8, "between_eV": [11.46, 12.09], "found": "as the middle of those two kicks, to within 2.7%", "the_O_leaves_just_above_it_as": "O", "ratio_to_the_frozen_removal_energy": 1.23}, "the_kicked_atoms": {"about": "In r²SCAN, before the kick. Bonds are judged by distance, up to 1.25 times the covalent radii's sum, but none is counted between a compound's cations, and only one for an H on a non-metal. Bader's charges scatter by about 0.1 e between like atoms.", "kicked_mass_Da": 16.0, "depth_of_the_O_under_the_highest_atom_Å": 0.0, "bonds_to_the_rest_Å": {"O–Al": [1.73, 1.74, 1.93]}, "Bader_charges_e": {"the_kicked_O": -1.64, "mean_of_the_atoms_that_hold_it": {"Al": 2.47}}}, "frozen_removal_energy": {"about": "The energy to take the kicked atoms far away with every atom frozen, theirs and the slab's, as single points on the r²SCAN structure. The slab and the free atoms are each neutral, and each the lowest that a few starting spins led to. The other methods start from r²SCAN's electronic states, and only rVV10 has long-range dispersion. Nothing relaxes, so it's more than a desorption energy.", "eV": {"r²SCAN": 9.56, "r²SCAN+rVV10": 9.63, "PBEsol": 9.68, "RPBE": 8.75}, "the_methods": "agree that it costs energy", "spread_eV": 0.93, "spread_%_of_r²SCAN's": 9.7, "moments_in_r²SCAN_μB": {"free O": 2, "the slab that is left": 0.0}}, "trials_in_r²SCAN": [{"kick_eV": 11.46, "outcome": "the O turned back", "after_fs": 102, "steps_calculated": 52, "highest_rise_Å": 3.1, "gained_by_changes_of_spin_state_eV": 0.17, "drift_of_the_total_energy_%_of_the_kick": 0.5}, {"kick_eV": 12.09, "outcome": "O leaves", "after_fs": 85, "steps_calculated": 52, "highest_rise_Å": 4.31, "kinetic_energy_along_the_normal_eV": 0.7, "binding_that_remains_eV": 0.41, "spare_eV": 0.27, "gained_by_changes_of_spin_state_eV": 0.21, "drift_of_the_total_energy_%_of_the_kick": 0.2}, {"kick_eV": 13.69, "outcome": "O leaves", "after_fs": 53, "steps_calculated": 48, "highest_rise_Å": 3.96, "kinetic_energy_along_the_normal_eV": 2.81, "binding_that_remains_eV": 0.38, "spare_eV": 2.39, "gained_by_changes_of_spin_state_eV": 0.39, "drift_of_the_total_energy_%_of_the_kick": 0.3}], "least_energy_of_a_particle_that_could_give_the_kick": {"about": "By the kinematics of one elastic head-on collision, from the r²SCAN threshold. They hold only for one direct hit from behind the atom, as by an electron that has crossed a thin foil, and aren't thresholds for a plasma's ions.", "an_ion_eV": {"He": 18.4, "Ne": 11.9, "Ar": 14.4, "Kr": 21.9, "Xe": 30.4}, "an_electron_keV": 79.7}, "tests_of_the_method": {"The frozen removal energy in r²SCAN on a shifted 4×4 mesh": {"eV": 9.57, "difference_eV": 0.01, "difference_%": 0.1}}, "structure": {"about": "In Å, with atoms counted from 0.", "cell": [[9.77, 0.0, 0.0], [-4.885, 8.461, 0.0], [0.0, 0.0, 25.1]], "symbols": ["Al", "Al", "Al", "Al", "Al", "Al", "Al", "Al", "Al", "Al", "Al", "Al", "Al", "Al", "Al", "Al", "Al", "Al", "Al", "Al", "Al", "Al", "Al", "Al", "Al", "Al", "Al", "Al", "Al", "Al", "Al", "Al", "Al", "Al", "Al", "Al", "Al", "Al", "Al", "Al", "Al", "Al", "O", "O", "O", "O", "O", "O", "O", "O", "Al", "Al", "Al", "Al", "Al", "Al", "Al", "Al", "Al", "Al", "Al", "Al", "Al", "Al", "Al", "Al", "Al", "Al", "O", "O", "O", "O", "O", "O", "O", "O", "O", "O"], "positions": [[-1.628, 2.82, 2.0], [-1.628, 5.64, 2.0], [-4.071, 7.051, 2.0], [0.814, 1.41, 2.0], [0.814, 4.23, 2.0], [3.256, 0.0, 2.0], [3.256, 2.82, 2.0], [3.256, 5.64, 2.0], [0.814, 7.051, 2.0], [5.699, 1.41, 2.0], [5.699, 4.23, 2.0], [8.141, 0.0, 2.0], [-0.814, 1.41, 4.303], [-0.814, 4.23, 4.303], [-3.256, 5.64, 4.303], [1.628, 0.0, 4.303], [1.628, 2.82, 4.303], [-0.814, 7.051, 4.303], [4.071, 1.41, 4.303], [4.071, 4.23, 4.303], [1.628, 5.64, 4.303], [6.513, 0.0, 4.303], [6.513, 2.82, 4.303], [4.071, 7.051, 4.303], [-0.029, -0.005, 6.611], [-0.03, 2.825, 6.662], [-2.443, 4.222, 6.715], [-2.44, 6.99, 6.582], [2.424, 1.419, 6.643], [-0.013, 5.635, 6.703], [-4.064, 7.014, 8.789], [0.884, 1.292, 8.999], [-1.585, 2.757, 9.063], [-1.644, 5.713, 9.226], [3.269, -0.017, 8.81], [0.825, 4.194, 9.015], [-2.287, 4.009, 12.039], [2.669, -1.817, 12.509], [0.108, -0.207, 11.454], [0.103, 2.709, 11.952], [0.141, 5.453, 12.066], [2.59, 1.117, 11.323], [4.232, 1.072, 12.082], [-3.164, 5.331, 13.128], [-0.661, 4.023, 12.897], [0.792, 4.147, 10.84], [0.789, 7.052, 11.053], [3.317, -2.851, 11.121], [-3.239, 2.51, 12.587], [-0.569, -1.739, 12.158], [4.898, -0.026, 6.601], [4.853, 2.831, 6.699], [2.414, 4.193, 6.666], [2.399, 7.052, 6.64], [7.345, 1.404, 6.641], [4.886, 5.57, 6.608], [0.768, 7.086, 9.17], [5.685, 1.445, 8.912], [3.316, 2.793, 9.097], [3.242, 5.579, 8.894], [8.122, -0.05, 8.955], [5.718, 4.279, 9.096], [2.464, 3.982, 11.742], [7.424, -1.498, 11.874], [5.164, -0.317, 12.48], [5.036, 2.632, 11.585], [5.073, 5.193, 12.327], [7.64, 1.228, 12.087], [8.287, 2.705, 10.897], [8.047, -0.07, 10.788], [1.914, 5.456, 12.596], [4.045, 3.826, 12.545], [5.88, 4.286, 10.939], [6.725, 8.072, 12.011], [1.83, 2.41, 12.281], [-2.949, -0.139, 12.944], [9.34, 1.116, 12.569], [4.26, -1.621, 13.173]], "held_atoms": [0, 1, 2, 3, 4, 5, 6, 7, 8, 9, 10, 11, 12, 13, 14, 15, 16, 17, 18, 19, 20, 21, 22, 23], "kicked_atoms": [77], "direction_of_the_kick": [0, 0, 1], "moves_of_over_0.2_Å_by_the_end_of_the_trial_at_12.09_eV": {"Al 33": [-0.04, 0.08, 0.19], "Al 37": [0.07, 0.11, 0.63], "Al 40": [0.07, -0.1, -0.25], "Al 41": [0.11, -0.22, 0.15], "O 42": [0.06, 0.01, 0.27], "O 43": [0.01, -0.01, 0.2], "O 45": [0.11, -0.15, -0.07], "Al 63": [-0.09, 0.0, 0.18], "Al 64": [-0.16, 0.07, 0.81], "O 69": [-0.22, -0.02, 0.11], "O 73": [-0.05, -0.04, 0.32], "O 75": [-0.04, -0.03, 0.22], "O 77": [-0.53, 1.02, 4.31]}}, "run_times": ["r²SCAN relaxation in VASP (78 atoms): 743 s on 32 vCPUs (Intel Xeon).", "single point in VASP (r²SCAN), 6 runs (77 to 78 atoms): 217 to 514 s each on 32 vCPUs (AMD EPYC, Intel Xeon).", "single points of a free atom or molecule in VASP, in several spin states (r²SCAN) (1 atoms): 37 s on 16 vCPUs (AMD EPYC).", "a leg of a r²SCAN trajectory in VASP, 7 runs (78 atoms): 777 to 8,064 s each on 32 vCPUs (AMD EPYC, Intel Xeon).", "single points in VASP (r²SCAN, r²SCAN+rVV10, PBEsol, RPBE), 2 runs (77 to 78 atoms): 177 to 178 s each on 32 vCPUs (AMD EPYC, Intel Xeon).", "single points of a free atom or molecule in VASP, in several spin states (r²SCAN, r²SCAN+rVV10, PBEsol, RPBE) (1 atoms): 45 s on 16 vCPUs (AMD EPYC).", "r²SCAN single point in VASP, with Bader's charges by critic2 (78 atoms): 171 s on 32 vCPUs (Intel Xeon)."]}